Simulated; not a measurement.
{"material": "amorphous Al₆₁Si₃₄B₅ oxynitride with 42% N", "family": "silicate glasses and oxynitrides", "design": {"base": "Al", "second": "Si", "second_percent": 34, "third": "B", "third_percent": 5, "fourth": null, "fourth_percent": 0, "nitrogen": 42}, "nominal_atomic_percent": {"Al": 25.63, "B": 2.1, "N": 24.35, "O": 33.63, "Si": 14.28}, "method": "One cell of this glass, which learned potentials quenched from the melt and DFT then relaxed. One cell's values scatter about the glass's. Springs kept the hot anions from pairing. So fast a quench leaves more disorder than a real glass has, and the composition may really crystallise or unmix. VASP then calculated the cells in r²SCAN+rVV10 at one k-point, without spin. A cell counts as relaxed if no force is over 0.15 eV/Å. A learned potential proposes how the ions follow a strain or a field, and directions in which it slides are pinned. That can leave one cell's modulus a fifth too high. The moduli are Voigt's averages, an upper bound. Neighbours are counted within 1.32 times the cation's usual distance to its three nearest anions, and their means are over the cations. The mean bond length averages each kind of bond's median. The formation energy is from the elements' crystals and molecules, whose runs had their own cutoff and k-meshes, with no correction. The electrons' responses are plain r²SCAN's. The spectrum is of independent electrons on a finer mesh, with the empty bands raised by HSE06's shift. Tauc's line is fitted where α is 30,000 to 200,000 per cm, and no gap is given where it ends well below the cells' lowest transitions. The index is at 633 nm, from ε∞ in a finite field, with that spectrum's dispersion.", "check_against_measurements": {"summary": "Against measurements on dense films and bulk glasses of oxides and oxynitrides, this method's mean error, and its root-mean-square error in a change, were: density 1% low and 5% (45 cases); Young's modulus 18% low and 21% (29 cases); index 1% high and 3% (34 cases); dielectric constant κ 3% low and 37% (76 cases); Tauc gap 13% low and 23% (31 cases, and 1 with no value). Over amorphous materials of all sorts, they were 1% high and 2% for 50 bond lengths, and 1% high and 13% for 53 coordination numbers. No formation energy or thermal conductivity was compared.", "properties": {"density": {"bar": "met", "least_change_taken_as_resolved": "12%"}, "Young's modulus": {"bar": "missed, with an error in a change of 21% (23% among films), against a bar of 11% and 64% for predicting no change", "least_change_taken_as_resolved": "26%"}, "refractive index": {"bar": "missed, with an error in a change of 4.1% among films, against a bar of 3.5% and 19% for predicting no change", "least_change_taken_as_resolved": "7%"}, "dielectric constant κ": {"bar": "missed, with an error in a change of 37% (45% among films), against a bar of 15% and 90% for predicting no change", "least_change_taken_as_resolved": "45%"}, "Tauc gap": {"bar": "missed, with an error in a change of 23%, against a bar of 9% and 39% for predicting no change", "least_change_taken_as_resolved": "26%"}, "mean bond length": {"bar": "missed, with an error in a change of 2.7% among films, against a bar of 2% and 22% for predicting no change", "least_change_taken_as_resolved": "4%"}, "mean coordination number": {"bar": "missed, with an error in a change of 13% (15% among films), against a bar of 10% and 69% for predicting no change", "least_change_taken_as_resolved": "17%"}}}, "atoms_in_the_cell": {"Al": 25, "B": 2, "N": 25, "O": 33, "Si": 15}, "density_g_per_cm3": 2.975, "youngs_modulus_gpa": 176.034, "mean_coordination": 4.262, "mean_bond_length_angstrom": 1.795, "formation_energy_ev_per_atom": -2.222, "static_dielectric_constant": 8.51, "refractive_index": 1.811, "tauc_gap_ev": 5.344, "bulk_modulus_gpa": 119.776, "shear_modulus_gpa": 70.13, "electronic_dielectric_constant": 3.21, "hse06_gap_between_levels_at_gamma_ev": 4.479, "failures": [], "structure_from_the_learned_potential": {"cubic_cell_side_angstrom": 10.396, "positions_angstrom": {"Al": [[9.231, 8.021, 6.218], [0.102, 0.951, 0.624], [9.924, 9.566, 8.556], [7.136, 3.942, 2.934], [5.213, 0.015, 4.118], [0.094, 6.564, 8.973], [2.671, 1.724, 5.296], [10.283, 10.364, 5.109], [1.573, 1.206, 8.108], [3.395, 8.069, 0.202], [8.835, 6.58, 3.864], [4.944, 2.694, 3.801], [7.565, 7.114, 0.133], [3.625, 7.969, 2.883], [6.585, 6.442, 7.555], [1.569, 9.563, 2.903], [7.721, 10.225, 0.109], [2.738, 9.133, 5.455], [9.376, 8.741, 2.323], [9.519, 5.392, 6.88], [5.687, 7.587, 4.955], [3.7, 6.461, 7.349], [7.02, 8.957, 7.94], [4.794, 0.327, 1.262], [7.613, 3.362, 7.436]], "B": [[2.315, 5.676, 1.41], [7.805, 9.214, 4.258]], "N": [[8.203, 9.9, 8.836], [7.013, 10.339, 4.537], [3.553, 6.463, 1.369], [5.16, 9.143, 2.339], [7.838, 8.773, 1.213], [6.746, 2.653, 4.124], [0.63, 3.476, 4.061], [10.072, 6.56, 5.331], [2.652, 10.001, 7.742], [7.19, 7.908, 3.84], [2.052, 4.586, 2.314], [4.637, 1.351, 8.419], [1.997, 8.035, 3.949], [9.315, 1.476, 5.019], [0.756, 8.289, 9.137], [9.819, 7.007, 2.404], [1.755, 0.194, 4.602], [3.226, 4.686, 7.533], [9.26, 9.095, 4.23], [1.32, 2.421, 6.545], [2.188, 2.656, 9.008], [2.238, 7.609, 6.539], [4.506, 1.36, 5.537], [0.518, 4.999, 8.068], [6.344, 6.62, 1.438]], "O": [[0.38, 0.6, 9.279], [10.157, 9.525, 6.719], [9.864, 4.358, 1.581], [9.183, 6.302, 10.284], [0.181, 9.948, 1.814], [0.868, 2.121, 1.598], [7.047, 1.717, 6.622], [5.253, 4.306, 2.696], [6.381, 1.01, 0.441], [4.44, 8.964, 4.906], [2.252, 5.551, 4.973], [5.195, 6.688, 6.359], [8.754, 1.264, 0.6], [1.246, 6.054, 0.565], [9.364, 7.065, 7.707], [7.347, 3.463, 1.282], [2.676, 8.988, 1.623], [5.63, 3.466, 7.302], [3.243, 7.517, 8.847], [5.377, 9.37, 7.557], [7.663, 2.837, 9.106], [7.393, 7.975, 6.452], [7.954, 5.149, 3.777], [4.733, 6.695, 3.611], [4.659, 1.198, 2.88], [9.239, 3.636, 6.377], [7.711, 5.143, 7.3], [4.591, 3.608, 9.81], [4.392, 9.48, 10.027], [5.268, 5.767, 8.572], [3.271, 3.2, 4.35], [3.559, 1.355, 0.543], [6.925, 7.496, 8.967]], "Si": [[4.274, 10.089, 8.464], [0.636, 3.51, 2.306], [6.539, 8.164, 2.226], [5.025, 5.841, 2.176], [7.601, 1.494, 4.954], [3.697, 2.251, 9.649], [2.139, 4.313, 3.992], [5.352, 1.829, 6.924], [1.764, 3.883, 7.871], [10.294, 2.767, 5.471], [4.651, 4.326, 8.358], [1.378, 6.921, 5.129], [10.093, 5.923, 1.225], [2.021, 8.404, 8.078], [7.484, 2.332, 0.212]]}}, "structure_relaxed_by_dft": {"cubic_cell_side_angstrom": 10.366, "positions_angstrom": {"Al": [[9.302, 8.027, 6.25], [0.095, 0.918, 0.636], [10.021, 9.36, 8.622], [7.04, 3.942, 2.896], [5.182, 10.36, 4.079], [0.272, 6.49, 9.108], [2.663, 1.725, 5.292], [10.259, 10.342, 5.146], [1.563, 1.175, 8.084], [3.001, 8.15, 0.036], [8.753, 6.529, 3.928], [4.902, 2.658, 3.801], [7.511, 7.104, 0.138], [3.518, 7.94, 2.725], [6.614, 6.493, 7.506], [1.536, 9.61, 2.907], [7.734, 10.185, 0.163], [2.706, 9.128, 5.416], [9.315, 8.683, 2.407], [9.569, 5.426, 6.945], [5.52, 7.524, 4.81], [3.758, 6.405, 7.265], [7.092, 8.974, 7.964], [4.726, 0.303, 1.239], [7.628, 3.398, 7.407]], "B": [[2.236, 5.643, 1.347], [7.744, 9.151, 4.331]], "N": [[8.321, 9.822, 8.9], [6.977, 10.303, 4.524], [3.423, 6.481, 1.27], [5.099, 9.111, 2.344], [7.8, 8.73, 1.27], [6.708, 2.642, 4.087], [0.603, 3.483, 4.043], [10.04, 6.521, 5.366], [2.687, 9.977, 7.598], [7.12, 7.85, 3.868], [1.995, 4.562, 2.256], [4.619, 1.391, 8.39], [1.95, 8.039, 3.887], [9.284, 1.478, 5.012], [1.097, 8.215, 9.284], [9.758, 6.942, 2.466], [1.734, 0.219, 4.582], [3.251, 4.637, 7.46], [9.214, 9.027, 4.331], [1.312, 2.42, 6.531], [2.162, 2.635, 8.99], [2.236, 7.554, 6.448], [4.502, 1.386, 5.509], [0.575, 4.982, 8.092], [6.282, 6.591, 1.422]], "O": [[0.474, 0.487, 9.313], [10.273, 9.507, 6.771], [9.757, 4.282, 1.576], [9.118, 6.294, 10.273], [0.108, 9.906, 1.853], [0.87, 2.072, 1.619], [7.057, 1.71, 6.594], [5.163, 4.295, 2.652], [6.358, 0.969, 0.422], [4.404, 8.957, 4.918], [2.252, 5.544, 4.89], [5.241, 6.673, 6.276], [8.729, 1.288, 0.628], [1.114, 5.969, 0.514], [9.596, 7.203, 7.824], [7.245, 3.467, 1.243], [2.591, 9.053, 1.586], [5.685, 3.471, 7.264], [3.404, 7.515, 8.665], [5.478, 9.454, 7.56], [7.669, 2.822, 9.063], [7.525, 7.968, 6.538], [7.886, 5.108, 3.766], [4.594, 6.668, 3.512], [4.606, 1.177, 2.867], [9.233, 3.663, 6.385], [7.788, 5.21, 7.353], [4.572, 3.635, 9.77], [4.219, 9.496, 9.971], [5.301, 5.75, 8.476], [3.234, 3.177, 4.314], [3.546, 1.408, 0.567], [6.881, 7.515, 8.959]], "Si": [[4.281, 10.09, 8.411], [0.592, 3.469, 2.296], [6.476, 8.125, 2.236], [4.921, 5.816, 2.073], [7.569, 1.491, 4.927], [3.677, 2.271, 9.627], [2.123, 4.293, 3.933], [5.365, 1.83, 6.896], [1.787, 3.846, 7.836], [10.257, 2.775, 5.462], [4.676, 4.313, 8.303], [1.361, 6.901, 5.057], [9.95, 5.862, 1.267], [2.135, 8.357, 7.952], [7.443, 2.319, 0.197]]}}, "run_times": ["melt and quench on the learned potential PET-MAD-S 1.6 (with VASP's single points, to correct its pressure), 6 runs (100 atoms): 5,356 to 6,555 s each on 4 vCPUs (AMD EPYC).", "r²SCAN+rVV10 relaxation in VASP, 6 runs (100 atoms): 249 to 1,486 s each on 16 vCPUs (AMD EPYC, Intel Xeon).", "r²SCAN response to a field in VASP, 4 runs (100 atoms): 578 to 1,722 s each on 16 vCPUs (AMD EPYC).", "r²SCAN+rVV10 force constants in VASP, 4 runs (100 atoms): 365 to 600 s each on 16 vCPUs (AMD EPYC, Intel Xeon).", "r²SCAN+rVV10 elastic constants in VASP, 6 runs (100 atoms): 462 to 974 s each on 16 vCPUs (AMD EPYC, Intel Xeon).", "HSE06 levels in VASP, 4 runs (100 atoms): 71 to 133 s each on 16 vCPUs (AMD EPYC, Intel Xeon).", "r²SCAN optical spectrum in VASP, 4 runs (100 atoms): 363 to 452 s each on 16 vCPUs (AMD EPYC)."]}